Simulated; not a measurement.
{"title": "A matched pair for the selective deposition of Mo: MoF₆, with Hacac as the inhibitor, on TiN(100) and on Al₂O₃", "precursor": "MoF₆ [molybdenum hexafluoride]", "inhibitor": "Hacac [acetylacetone (enol)]", "co-reactant": "H₂ [hydrogen]", "series": ["Selective deposition: each precursor, after Hacac [acetylacetone (enol)], on two surfaces. The first is bare TiN(100), and the second is amorphous Al₂O₃ with 7.2 OH per nm²", "Selective deposition: MoF₆ [molybdenum hexafluoride], after each inhibitor, on two surfaces. The first is bare TiN(100), and the second is amorphous Al₂O₃ with 7.2 OH per nm²"], "method": "Plane-wave PAW DFT, on periodic slabs. Learned potentials quenched any glass and proposed the poses and paths, and r²SCAN+rVV10 refined the lowest, so it gives the structures, bond lengths and charges. The other functionals' energies are single points on those structures, with hybrids only where the slab has a gap. A lower pose or path may exist, and only a few sorts of first reaction were searched. On a layer those were up to three sorts at what is left of the surface, and one attack on the inhibitor.", "known_errors": "Such calculations failed our test of whether they predict a measured selectivity. A kinetic rule, which we fixed beforehand, turned their energies into a call of growth on one surface, on the other, or with no selectivity. It was right for 22 of 50 published cases (44%), where always saying “no selectivity” is right for 25. Of the 25 selective cases it got 6 and had 3 backwards, and it called 9 of the other 25 selective. Where all the functionals agreed it was right for 19 of 38. On 24 further cases it got 11, as does that same guess. This tests the slabs, the energies and that rule together, and says nothing of any one energy's accuracy. The simpler comparisons of rates that are given here weren't tested themselves, and neither they nor the methods' agreement should be read as a forecast of whether or where a film grows. Each surface is one small, ideal patch, which is taken to stay as it is. A rate is that of the most reactive site that was found, however scarce, so a face with few such sites can seem as reactive as one with many. Steps, grain boundaries, dirt, later reactions, the precursor's decomposition in the gas and the growth of nuclei are left out, so a ratio of first steps' rates isn't a film's selectivity. This method's transition states missed our check against measurements: r²SCAN+rVV10 put 18 of 19, mostly of small molecules on silicon and metals, lower against the gas than experiments do, and was off by 0.38 eV on average (76% of their mean size, or 3.7 decades in a rate at 250 °C), and rev-vdW-DF2 by 0.30 eV (59%). A second check judged r²SCAN+rVV10's mean errors by pass marks that we fixed beforehand. Its measurements are mostly of small molecules, and its desorptions mostly of weakly bound ones, near 200 K. The 55 free-energy barriers to desorption from metals were 22% off, mostly too high, which passes, but is no better than guessing one value for all (rev-vdW-DF2 was 30% off, mostly too low, and misses). Without Au and Ag r²SCAN+rVV10's error is 32%, which would miss. The 31 on bare oxides and graphite were 18% off, which passes (rev-vdW-DF2 was 29% off, and misses). The 20 prefactors of desorption were 1.5 decades off, mostly too high, which only just passes, but is no better than guessing one value for all. The 16 free-energy barriers to a first reaction on metals were 26% off, mostly too low, which misses (rev-vdW-DF2 was 26% off, mostly too low, and misses). The 14 free-energy barriers to a layer's decomposition on metals were 51% off, mostly too high, which misses, and is no better than guessing one value for all (rev-vdW-DF2 was 50% off, and misses). The worst was four times too high, in a perfect layer that left its fragments no free site, and 3 more layers gave no value. The 10 chances that a precursor reacts at a collision were 4.2 decades off, too high in 8, which misses, and is no better than guessing one value for all (rev-vdW-DF2 was 4.0 decades off, too high in 8, and misses). About half of those references are our estimates from the dose that saturates a face, whereas the calculation is for its best site. The 12 chances that H₂ or CH₄ reacts at a collision with a metal were 1.6 decades off, too high in 12, which passes (rev-vdW-DF2 was 1.0 decades off, too high in 10, and passes). The 43 full layers' densities were 27% off, which misses. On metals the outcome was right for 42 of 43 molecules that react on heating, and 18 of 27 that leave whole, which misses. Another 5 of its slowest cases hadn't ended. No rate was checked for a precursor of Mo, Ru or Hf, on a native oxide, or for any precursor on a layer. The Al₂O₃ slab isn't in its lowest form. The values here count from the slab as it was prepared, unless they say otherwise.", "definitions": "Energies are electronic ones, in eV, with no zero-point term. A binding energy, a top and a reaction energy count from the surface and the molecule apart, and are negative where they lie lower. A reaction's top is its highest saddle, or what stands in for one, and its products may lie higher still. Its barrier is that top above the whole molecule's bound state, as it's given. No barrier was searched between that state and the gas or a path's start, so the desorption barrier is taken as the binding's size. A reaction's values are those of the site where its path was followed, and its product may lie lower at another. A table of the fastest reaction's rates takes each method's own fastest at each temperature. But on a layer each reaction's way in from the gas was followed too, and gives the top where it's the harder step. A layer's loss counts from the intact layer, with any co-reactant apart. It's that of one of the better-held molecules, so a weaker one may go sooner, and the last ones later. A method that has no value for it is given r²SCAN+rVV10's in the fates. Those and the uptakes are a freshly dosed layer's, before any co-reactant. A star marks what is bound to the surface, and ·H a molecule or ligand that has taken up a hydrogen.", "rates": {"about": "Rates are by transition-state theory, from each named method's energies on r²SCAN+rVV10's structures, with a value for each temperature. The spread is the range of the methods' logarithms. rev-vdW-DF2 and optB88-vdW are close kin, so their agreement shows little. Gases are ideal, with their translation, rigid rotation, symmetry number and spin. Calculated vibrations are r²SCAN+rVV10's harmonic ones, of the whole molecule and of the surface's light atoms that it engages. A small imaginary one counts as real, and any under 50 cm⁻¹ is raised to that. Vibrations from the clean face are r²SCAN+rVV10's harmonic ones for the same sort of state without the inhibitor, so they leave out any entropy that crowding takes. Estimated vibrations come from a rule of ours, which turns a gas's rigid motions into soft vibrations and is fitted to calculated ones, so their prefactors are only typical ones. On 919 calculated states, most of them outside that fit, it misses the free energy's thermal part by 12% on average (about 13-fold in a rate at 280 °C), and by far more with bulky ligands, so it's shifted to match a like calculated state where there is one. Every site is taken to cover 0.2 nm², to match the calculated one, to ignore its neighbours and to trap each molecule that strikes it while it's empty. Desorption follows from that by detailed balance. “At once” marks a constant over kT/h, about 10¹³ s⁻¹, where this theory fails and no spread is given. A reaction's rate is how fast an unreacted site is converted for good, if that were its only reaction. A product can fall back until its by-product leaves, or until a further step uses it up, which is assumed to take a second. Only the time that a site spends unreacted is counted, so a rate can exceed that step's. A layer's group that leaves as a molecule counts as lost only once it's in the gas. An H atom that splits off an arriving molecule on a metal is assumed not to return. The rate includes the wait for a molecule, so it can't exceed the collisions, and methods that all reach that limit may still differ on the barrier. Tunnelling, other conformers and a weakly bound molecule's free gliding are left out, so the spread isn't the whole error. These are single steps on an ideal face, and not rates of growth.", "celsius": [250, 400, 550], "pressures_Pa": {"inhibitor": 100, "co-reactant": 100}}, "surfaces": {"TiN(100)": {"is": "bare TiN(100)", "work_function_eV": {"r²SCAN+rVV10": 2.79}}, "Al₂O₃": {"is": "amorphous Al₂O₃ with 7.2 OH per nm²", "note": "This is one patch of 1.1 nm² of one glass, whose sites differ from each other and from other patches'.", "slab's_band_edges_from_the_vacuum_eV": {"r²SCAN+rVV10": {"highest_filled": -6.72, "lowest_empty": -2.14}, "HSE06-D3(BJ)": {"highest_filled": -7.6, "lowest_empty": -1.92}}}}, "precursor_on_the_clean_surfaces": {"TiN(100)": {"cell": "1.16 nm², 104 atoms before the gas, 3×3 k-points and 570 eV", "whole_molecule": {"held_by": "4 bonds between its F and the face's Ti and 1 bond between its Mo and the face's N", "shortest_distances_Å": {"its F to the face's Ti": 1.97, "its Mo to the face's N": 2.38}, "its_most_stretched_bond": "Mo–F, by 14%", "bader_charge_of_the_bound_molecule_e": -1.62, "binding_energy_eV": {"rev-vdW-DF2": -4.06, "optB88-vdW": -4.42}, "vibrations": "calculated", "desorption": {"log10_prefactor_per_second_at_400_C": 17.2, "log10_rate_constant_per_second": {"r²SCAN+rVV10": [-33.7, -22.3, -15.2], "rev-vdW-DF2": [-20.8, -12.3, -7.0], "optB88-vdW": [-24.2, -15.0, -9.1], "spread": [12.9, 8.2]}}}, "fastest_reaction_by_r²SCAN+rVV10_at_400_C": {"equation": "MoF₆ → MoF₅* + F*", "sort": "scission of its Mo–F bond", "lengths_at_its_top_Å": {"Mo–F, parting": 2.56}, "bader_charge_of_the_gas's_atoms_at_its_end_e": -2.02, "reaction_energy_eV": {"r²SCAN+rVV10": -7.09, "rev-vdW-DF2": -5.76, "optB88-vdW": -6.13, "spread": "1.33 eV (19%)"}, "vibrations": "calculated", "log10_prefactor_per_second_at_400_C": 12.6}}}, "inhibitor_on_the_clean_surfaces": {"TiN(100)": {"cell": "1.16 nm², 104 atoms before the gas, 3×3 k-points and 540 eV", "whole_molecule": {"held_by": "2 bonds between its O and the face's Ti and 1 bond between its C and the face's Ti", "shortest_distances_Å": {"its O to the face's Ti": 1.99, "its C to the face's Ti": 2.27}, "its_most_stretched_bond": "C–O, by 14%", "bader_charge_of_the_bound_molecule_e": -1.17, "binding_energy_eV": {"r²SCAN+rVV10": -2.19, "rev-vdW-DF2": -1.7, "optB88-vdW": -1.95, "spread": "0.49 eV (22%)"}, "vibrations": "calculated", "desorption": {"log10_prefactor_per_second_at_400_C": 19.6, "log10_rate_constant_per_second": {"r²SCAN+rVV10": [-0.6, 4.0, 6.8], "rev-vdW-DF2": [4.1, 7.6, 9.7], "optB88-vdW": [1.8, 5.8, 8.3], "spread": [4.7, 3.6, 2.9]}}}, "fastest_reaction_by_r²SCAN+rVV10_at_400_C": {"equation": "Hacac → acac* + H*, by O–H scission, with the H going to the face's N", "doubts": ["Some of these results are doubtful; see the notes after them."], "sort": "scission of its O–H bond at the face's N", "lengths_at_its_top_Å": {"O–H, parting": 1.14, "H–N, forming": 1.37}, "bader_charge_of_the_gas's_atoms_at_its_end_e": -0.5, "vibrations": "calculated", "log10_prefactor_per_second_at_400_C": 14.4, "notes_on_the_results": {"doubts": ["By r²SCAN+rVV10 at 400 °C its H could return within a second, so its rate holds only if that H is carried off."]}}, "other_reactions": [{"equation": "Hacac → C₅H₇O₂* + H*, by C–H scission, with the H going to the face's N", "notes_on_the_results": {"doubts": ["At 400 °C its product mostly falls back."]}}]}, "Al₂O₃": {"cell": "1.11 nm², 111 atoms before the gas, 1×1 k-points and 540 eV", "whole_molecule": {"held_by": "1 bond between its O and the face's Al and 1 hydrogen bond between its O and the face's H", "shortest_distances_Å": {"its O to the face's Al": 1.96, "its O to the face's H": 1.96}, "bader_charge_of_the_bound_molecule_e": -0.01, "binding_energy_eV": {"r²SCAN+rVV10": -1.44, "rev-vdW-DF2": -1.28, "optB88-vdW": -1.52, "HSE06-D3(BJ)": -1.39, "ωB97M-V": -1.5, "spread": "0.24 eV (17%)"}, "vibrations": "calculated", "desorption": {"log10_prefactor_per_second_at_400_C": 18.6, "log10_rate_constant_per_second": {"r²SCAN+rVV10": [6.1, 8.9, 10.7], "rev-vdW-DF2": [7.7, 10.1, 11.7], "optB88-vdW": [8.3, 10.2], "HSE06-D3(BJ)": [6.6, 9.3, 11.0], "ωB97M-V": [5.6, 8.5, 10.3]}}}, "fastest_reaction_by_r²SCAN+rVV10_at_400_C": {"equation": "OH* + Hacac → acac* + H₂O", "sort": "condensation of its O–H with the face's O–H group", "lengths_at_its_top_Å": {"O–H, parting": 1.65, "Al–O, forming": 2.44}, "reaction_energy_with_the_by_product_in_the_gas_eV": {"r²SCAN+rVV10": -0.27, "rev-vdW-DF2": -0.13, "optB88-vdW": -0.3, "HSE06-D3(BJ)": -0.29, "ωB97M-V": -0.36, "spread": "0.23 eV (85%)"}, "the_same_with_the_product_settled_to_a_lower_form_which_the_rates_do_not_use_eV": {"r²SCAN+rVV10": -0.67, "rev-vdW-DF2": -0.56, "optB88-vdW": -0.74, "HSE06-D3(BJ)": -0.71, "ωB97M-V": -0.78, "spread": "0.22 eV (33%)"}, "desorption_barrier_of_the_by_product_eV": {"r²SCAN+rVV10": 0.91, "rev-vdW-DF2": 0.77, "optB88-vdW": 0.84, "HSE06-D3(BJ)": 0.76, "ωB97M-V": 0.88, "spread": "0.15 eV (16%)"}, "vibrations": "calculated", "log10_prefactor_per_second_at_400_C": 13.1}, "other_reactions": [{"equation": "Hacac → acac* + H*, by O–H scission", "doubts": ["Some of these results are doubtful; see the notes after them."], "notes_on_the_results": {"doubts": ["At 400 °C its product mostly falls back.", "Another proposed path, which might be lower, came to nothing in DFT.", "Its reaction energy is that of a lower form of the product, to which no way was calculated."]}}]}}, "inhibitor_layers": {"TiN(100)": {"form": "a layer of C₅H₇O₂ from Hacac, held by O–Ti bonds (Hacac → C₅H₇O₂* + ½ H₂)", "doubts": ["Some of these results are doubtful; see the notes after them."], "molecules_in_the_cell": 6, "molecules_per_nm2": 3.4, "height_Å": 5.0, "bonds_to_the_face": {"O–Ti": {"for_each_molecule": 2.0, "mean_Å": 1.98}}, "share_of_the_face_hidden_from_above": 0.95, "widest_opening_from_above_Å": 0.7, "widest_opening_with_one_missing_Å": 2.2, "energy_of_adding_the_first_eV": {"r²SCAN+rVV10": -2.22, "rev-vdW-DF2": -1.87, "optB88-vdW": -2.12, "spread": "0.35 eV (16%)"}, "loss_by_H₂": {"equation": "C₅H₇O₂* + H₂ → Hacac + H*", "reaction_energy_with_the_by_product_in_the_gas_eV": {"r²SCAN+rVV10": 2.23, "rev-vdW-DF2": 1.91, "optB88-vdW": 2.25, "spread": "0.34 eV (15%)"}, "vibrations": "calculated", "log10_rate_per_molecule_per_second": {"r²SCAN+rVV10": [-11.6, -6.8, -4.0], "rev-vdW-DF2": [-9.2, -6.4, -4.7], "optB88-vdW": [-11.8, -7.1, -4.7], "spread": [2.6, 0.7, 0.7]}}, "notes_on_the_results": {"doubts": ["The program warned of the cell with 3 molecules (density in vacuum).", "The program warned of the cell with 4 molecules (density in vacuum).", "The program warned of the cell with 5 molecules (density in vacuum).", "The program warned of the cell with 7 molecules (density in vacuum).", "The program warned of the layer with a hole (density in vacuum)."]}}, "Al₂O₃": {"form": "a layer of C₅H₇O₂ from Hacac, held by O–Al bonds, in place of some of the face's OH (Hacac + OH* → C₅H₇O₂* + H₂O)", "molecules_in_the_cell": 4, "molecules_per_nm2": 3.6, "height_Å": 4.0, "bonds_to_the_face": {"O–Al": {"for_each_molecule": 2.0, "mean_Å": 1.92}}, "hydrogen_bonds": {"the face's O–H to its O": {"for_each_molecule": 0.5, "mean_Å": 2.01}}, "share_of_the_face_hidden_from_above": 0.92, "widest_opening_from_above_Å": 2.2, "widest_opening_with_one_missing_Å": 2.4, "face's_protons_left_in_the_cell": {"O–H": 4}, "energy_of_adding_the_first_eV": {"r²SCAN+rVV10": -0.67, "rev-vdW-DF2": -0.56, "optB88-vdW": -0.74, "HSE06-D3(BJ)": -0.71, "ωB97M-V": -0.78, "spread": "0.22 eV (33%)"}, "loss_by_heat": {"equation": "C₅H₇O₂* + H* → Hacac", "doubts": ["Some of these results are doubtful; see the notes after them."], "reaction_energy_with_the_by_product_in_the_gas_eV": {"r²SCAN+rVV10": 1.17, "rev-vdW-DF2": 1.03, "optB88-vdW": 1.34, "HSE06-D3(BJ)": 0.94, "ωB97M-V": 1.32, "spread": "0.40 eV (34%)"}, "vibrations": "calculated", "log10_rate_per_molecule_per_second": {"r²SCAN+rVV10": [3.4, 5.6, 7.0], "rev-vdW-DF2": [2.9, 5.2, 6.7], "optB88-vdW": [2.8, 5.2, 6.7], "HSE06-D3(BJ)": [4.0, 6.1, 7.4], "ωB97M-V": [2.9, 5.2, 6.7], "spread": [1.2, 0.9, 0.7]}, "notes_on_the_results": {"doubts": ["The layer is crowded, in that its weakest molecule gains 0.7 eV less than a lone one in r²SCAN+rVV10. Any one molecule's loss can relieve that, so a fast loss may only thin the layer."]}}, "loss_by_H₂": {"equation": "C₅H₇O₂* + H₂ → Hacac + H*", "doubts": ["Some of these results are doubtful; see the notes after them."], "reaction_energy_with_the_by_product_in_the_gas_eV": {"r²SCAN+rVV10": 2.18, "rev-vdW-DF2": 1.85, "optB88-vdW": 2.22, "HSE06-D3(BJ)": 1.83, "ωB97M-V": 2.35, "spread": "0.52 eV (24%)"}, "vibrations": "calculated", "log10_rate_per_molecule_per_second": {"r²SCAN+rVV10": [-13.4, -9.6, -7.2], "rev-vdW-DF2": [-13.2, -9.5, -7.1], "optB88-vdW": [-13.5, -9.7, -7.3], "HSE06-D3(BJ)": [-12.9, -9.2, -6.9], "ωB97M-V": [-13.3, -9.5, -7.1], "spread": [0.6, 0.5, 0.4]}, "notes_on_the_results": {"doubts": ["The layer is crowded, in that its weakest molecule gains 0.7 eV less than a lone one in r²SCAN+rVV10. Any one molecule's loss can relieve that, so a fast loss may only thin the layer."]}}}}, "precursor_on_a_full_layer": {"TiN(100)": {"cell": "1.78 nm², with 244 atoms in the slab and its layer, 2×2 k-points and a cutoff of 570 eV", "doubts": ["Some of these results are doubtful; see the notes after them."], "whole_molecule": {"held_by": "the charge that it has traded with the surface, with no bond or hydrogen bond, going by distances", "shortest_distances_Å": {"its F to an inhibitor's H": 2.18}, "height_of_its_Mo_above_the_undisturbed_layer's_highest_heavy_atom_Å": 2.5, "bader_charge_of_the_bound_molecule_e": -0.98, "binding_energy_eV": {"r²SCAN+rVV10": -2.21, "rev-vdW-DF2": -1.72, "optB88-vdW": -1.97, "spread": "0.49 eV (22%)"}, "vibrations": "estimated", "desorption": {"log10_prefactor_per_second_at_400_C": 15.3, "log10_rate_constant_per_second": {"r²SCAN+rVV10": [-0.1, 2.7], "rev-vdW-DF2": [0.1, 3.5], "optB88-vdW": [-2.3, 1.6, 4.1]}}}, "note_on_the_rates": "They take the molecule to wait as the bound ion, whose coverage isn't known. An empty site's rate, which is an upper limit, has a log10 of 4.1 at 400 °C in r²SCAN+rVV10.", "notes_on_the_results": {"doubts": ["The bound precursor is partly or wholly an ion, with no bond to the face or the layer. Such ions repel, so this binding holds only for about one to a cell, and doesn't show that they would fill the sites. No hybrid checked that transfer of charge, which semilocal functionals tend to overstate."]}}}, "precursor_on_a_layer_with_one_molecule_missing": {"TiN(100)": {"cell": "1.78 nm², with 230 atoms in the slab and its layer, 2×2 k-points and a cutoff of 570 eV", "not_searched": ["No further reaction was searched, since in the learned potential the precursor reacts freely with the face itself."], "whole_molecule": {"held_by": "bonding of its F to the face's Ti and bonding of its Mo to an inhibitor's O", "shortest_distances_Å": {"its F to the face's Ti": 1.96}, "height_of_its_Mo_above_the_undisturbed_layer's_highest_heavy_atom_Å": -1.0, "bader_charge_of_the_bound_molecule_e": -1.65, "binding_energy_eV": {"r²SCAN+rVV10": -4.58, "rev-vdW-DF2": -3.21, "optB88-vdW": -3.69, "spread": "1.37 eV (30%)"}, "vibrations": "estimated", "desorption": {"log10_prefactor_per_second_at_400_C": 17.8, "log10_rate_constant_per_second": {"r²SCAN+rVV10": [-25.8, -16.0, -9.9], "rev-vdW-DF2": [-12.5, -5.8, -1.5], "optB88-vdW": [-17.1, -9.3, -4.4], "spread": [13.3, 10.2]}}}, "fastest_reaction_by_r²SCAN+rVV10_at_400_C": {"equation": "MoF₆ → MoF₅* + F*", "doubts": ["Some of these results are doubtful; see the notes after them."], "sort": "scission of its Mo–F bond", "lengths_at_its_top_Å": {"Mo–F, parting": 2.38}, "reaction_energy_eV": {"rev-vdW-DF2": -3.46, "optB88-vdW": -3.94}, "vibrations": "from the clean face and estimated", "log10_prefactor_per_second_at_400_C": 13.2, "notes_on_the_results": {"doubts": ["By r²SCAN+rVV10 at 400 °C its product mostly falls back, so its rate rests on the assumed further step, and would be higher if that is quicker.", "Other bonds changed too, or an inhibitor was pushed up, and the energies include that.", "The single point of the reaction's top lies 0.26 eV below the run that made its structure, so the two are probably in different electronic states."]}}}, "Al₂O₃": {"note": "These take the layer as given, though r²SCAN+rVV10 doesn't show it to stay at 250 or 400 or 550 °C.", "cell": "1.11 nm², with 147 atoms in the slab and its layer, 1×1 k-points and a cutoff of 570 eV", "doubts": ["Some of these results are doubtful; see the notes after them."], "whole_molecule": {"held_by": "no bond or hydrogen bond, going by distances", "shortest_distances_Å": {"its F to the face's H": 2.27}, "height_of_its_Mo_above_the_undisturbed_layer's_highest_heavy_atom_Å": 0.8, "bader_charge_of_the_bound_molecule_e": -0.35, "binding_energy_eV": {"r²SCAN+rVV10": -0.52, "rev-vdW-DF2": -0.49, "optB88-vdW": -0.67, "HSE06-D3(BJ)": -0.36, "spread": "0.31 eV (60%)"}, "vibrations": "estimated", "desorption": {"log10_prefactor_per_second_at_400_C": 15.3, "log10_rate_constant_per_second": {"r²SCAN+rVV10": [11.6, 12.5, 13.0], "rev-vdW-DF2": [12.0, 12.8, 13.2], "optB88-vdW": [10.2, 11.4, 12.1], "HSE06-D3(BJ)": ["at once", "at once", "at once"]}}}, "other_reactions": [{"doubts": ["Some of these results are doubtful; see the notes after them."], "r²SCAN+rVV10": {"reaction_energy_eV": -2.16}, "notes_on_the_results": {"doubts": ["Its top is a constrained structure, and no saddle.", "Its top is a structure with the whole precursor held where its way in between the inhibitors was hardest in the learned potential. That top, and so the barrier, are those of getting in between the inhibitors, and not of the change in bonds.", "The search drew one of the face's own O atoms 2.0 Å up in the products, and the energies include that. No barrier to that was calculated.", "Other bonds changed too, or an inhibitor was pushed up, and the energies include that."]}}], "notes_on_the_results": {"doubts": ["The whole precursor also has a lower state between the inhibitors. In r²SCAN+rVV10 it lies at -1.45 eV from the gas, and a held structure on that way in at -0.39. The rates don't wait in it, and so may be too high where it's cool."]}}}, "comparison": {"about": "These are calculated steps on ideal slabs, and no forecast of whether or where a film grows, even where the methods agree. A rule that we built on such steps called 22 of 50 published cases of selective deposition rightly (44%), where always saying “no selectivity” gets 25. What follows comes from the same states as the rates above. The precursor's uptake is how often an empty site gains it for at least a second. Where the bound molecule stays that long, every collision is assumed to count, less any that a calculated saddle before that state turns back. Otherwise it's the collisions times the chance of its likeliest reaction that leaves its central atom there. It has a range where a product can fall back or carry that atom off, or where the whole molecule, if it ignored its neighbours, would fill most sites but leaves within a second, as the further step that uses that state up takes a second or no time. Where r²SCAN+rVV10 has a by-product leave within that second, its calculated exit is the further step, and gives no range. By our own criterion the inhibitor stays where a lone molecule takes the layer's form within 100 s at 100 Pa, and then can't return to the gas within a second. A form that loses an H to a metal, or an acidic one to a bare metallic nitride's N or a metal's adsorbed O (whose hop to the metal is assumed), stays instead unless it's over 0.2 eV uphill in free energy, with that H adsorbed or gone as H₂ at 0.1 Pa, and always where we lack the H's energy. The layer is then taken to be complete, unless heat removes one of its molecules, or takes one over the top of a scission on a metal (other than a β hydrogen's), within a second, which may only thin it, and the precursor then has no rate. Nor has it where a form that wouldn't last crosses such a top, or loses one of two fragments other than H, sooner than it returns to the gas. Otherwise, where no form stays the surface is taken to be clean, though a few molecules may still break there, and where only another form does, whose layer wasn't calculated, the precursor has no rate. A layer is full by our own cut-off on what a further molecule gains, and a missing molecule's site is as it was before the inhibitor came. Further bonds, cross-links and reactions of a molecule's leftover ligands are left out, and only a few sorts of loss were searched. A form that has given off a by-product is assumed not to return, though on a hydroxylated oxide it might, by taking a neighbouring OH's proton.", "the_inhibitor's_fate": {"TiN(100)": {"note": "These leave out its decomposition, which has no calculated rate.", "r²SCAN+rVV10": ["stays unless it decomposes", "stays unless it decomposes", "stays unless it decomposes"], "rev-vdW-DF2": ["stays unless it decomposes", "stays unless it decomposes", "stays unless it decomposes"], "optB88-vdW": ["stays unless it decomposes", "stays unless it decomposes", "stays unless it decomposes"]}, "Al₂O₃": {"r²SCAN+rVV10": ["thins or decomposes", "thins or decomposes", "thins or decomposes"], "rev-vdW-DF2": ["thins or decomposes", "thins or decomposes", "thins or decomposes"], "optB88-vdW": ["thins or decomposes", "thins or decomposes", "thins or decomposes"], "HSE06-D3(BJ)": ["thins or decomposes", "thins or decomposes", "thins or decomposes"], "ωB97M-V": ["thins or decomposes", "thins or decomposes", "thins or decomposes"]}}, "log10_of_the_precursor's_uptake_on_TiN(100)_over_that_on_Al₂O₃": {"without the inhibitor": {"r²SCAN+rVV10": [0.0, 0.0, 0.3], "rev-vdW-DF2": [1.1, 2.0, 2.7], "optB88-vdW": [0.1, 0.7, 1.5], "spread": [1.1, 2.0, 2.4]}}, "at_400_C": {"the inhibitor": "By r²SCAN+rVV10, on TiN(100) the inhibitor stays unless it decomposes, and on Al₂O₃ it thins or decomposes. On TiN(100) the layer's form lasts only if the H that it loses is carried off. On TiN(100) no rate is given for the layer's loss by heat. On Al₂O₃ heat removes a better-held molecule of the layer in about 10^-6 s (C₅H₇O₂* + H* → Hacac, +1.2 eV). What that leaves can differ from the calculated gap.", "without the inhibitor": "By r²SCAN+rVV10, on TiN(100) the precursor binds by 5.4 eV and stays, and is assumed to be taken up at every collision, which is an upper limit, as any barrier on its way in is left out. On Al₂O₃ the precursor is taken up by reacting (MoF₆ → MoF₅* + F*, with one of the face's O pulled off it and onto the Mo in the product's settled form, so that the unit has no bond to the face), at very roughly 10^4 s⁻¹. On Al₂O₃ the top is approximate, so the rate is rough. On Al₂O₃ part of that reaction's way has no calculated top, so the rate may be too high. Its calculated uptake is within tenfold on the two by r²SCAN+rVV10 and optB88-vdW, but at least tenfold faster on TiN(100) by rev-vdW-DF2. It's over 1 s⁻¹ on both by all 3 methods."}}, "run_times": {"about": "Measured hours of all the calculations that this pair draws on, most of which other records share. A card is a GPU.", "programs": ["dft", "dft", "PET-MAD-S 1.6.0", "dft-python", "simple-dftd3 1.7"], "r²SCAN+rVV10": {"core_hours": 1935.0}, "rev-vdW-DF2": {"core_hours": 160.61}, "optB88-vdW": {"core_hours": 174.78}, "HSE06-D3(BJ)": {"core_hours": 27.21, "card_hours": 0.22}, "ωB97M-V": {"core_hours": 15.14, "card_hours": 0.22}, "searches, and other runs": {"core_hours": 815.37, "card_hours": 0.34}}}